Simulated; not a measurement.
{"formula": "Sr2CuTe2F2", "space_group": "P-4m2", "property": "lattice thermal conductivity", "of": {"temperature_K": 300}, "method": {"name": "the phonons' Boltzmann equation with three-phonon, four-phonon and isotope scattering but none by electrons, and wave-like tunnelling between branches, on forces from r²SCAN", "program": "The DFT code, phono3py 4.13 and FourPhonon 1.3, with our own scripts for the force constants", "known_error": "In our test on six metals, against the lattice's part in published calculations that have the electrons' scattering, three came within 15% and three were about 2 to 4 times too high, and four carbides and nitrides that we checked for their high values were 4 to 9 times too high."}, "notes": ["The crystal is taken as perfectly ordered, and any mixing of its elements on one kind of site, as in a solid solution, would usually lower the conductivity, and greatly if their masses differ widely.", "The conductivity is a mean over directions, for the perfect lattice as it is at 0 K, whether or not that survives to this temperature.", "The force constants were fitted to the forces in 148 randomly displaced supercells, without the long-range forces of Born charges, which need a gap.", "In r²SCAN the crystal has no gap, or one of under 0.1 eV. Heat that electrons carry, which is most of a good metal's, is left out, and so is their scattering of phonons. In our test, InAs, InSb and black phosphorus, whose calculated gaps are under 0.1 eV, came within 13% of their measured conductivities. Cu, TiC and θ-TaN came within 15% of the lattice's part in published calculations that have that scattering, but W was 4 times as high. Al was about 2 to 3.5 times as high as published even without it. TiN, HfN, TaC and NbC, which were checked for their high values, were 4 to 9 times as high as published lattice parts.", "The strongest bonds set the cubic forces' share, which says little of a loosely held atom.", "The carriers' medians are weighted by the heat that each mode carries, and that of the free path needn't be the product of the other two. These medians follow whichever modes still carry the heat, so more scattering can raise them.", "Branches are counted from the lowest at each wavevector.", "The phonons' mesh has 1,575 wavevectors, and a listed mode's share of the heat is that of all its equivalent wavevectors together. The modes nearest Γ also stand for the longer waves that the mesh misses, so their shares, and those of the lowest frequencies, depend on the mesh.", "Tunnelling between branches is in the conductivity, and is left out of the shares of the heat and of the medians.", "The heat capacity and the diffusivity too are the vibrations' alone.", "The supercells' electrons are smeared by 0.2 eV, which weakens any anomaly that comes from the Fermi surface.", "Wavevectors q are in the reciprocal axes of the conventional cell.", "The values leave out spin–orbit coupling."], "structure": {"cell": {"a": 4.166, "c": 9.352}, "sites": [["Sr", "2g", 0, 0.5, 0.3537], ["Cu", "1a", 0, 0, 0], ["Te", "2g", 0, 0.5, 0.8392], ["F", "1c", 0.5, 0.5, 0.5], ["F", "1d", 0, 0, 0.5]], "relaxed_in": "r²SCAN", "starting_structure": "a calculated one from the Open Quantum Materials Database"}, "values": {"conductivity_W_per_m_K": 2.3, "conductivity_by_axis_W_per_m_K": {"a": 2.5, "b": 2.5, "c": 1.9}, "isotopically_pure_conductivity_W_per_m_K": 2.3, "conductivity_in_100_nm_grains_W_per_m_K": 1.7, "conductivity_by_axis_within_one_100_nm_grain_W_per_m_K": {"a": 1.9, "b": 1.9, "c": 1.3}, "frequency_below_which_heat_is_carried_in_100_nm_grains_cm-1": {"50%": 49, "90%": 153}, "percent_of_heat_by_the_lowest_three_branches_in_100_nm_grains": 62, "lattice_thermal_diffusivity_mm2_per_s": 1.4, "isochoric_heat_capacity_MJ_per_m3_K": 1.69, "heat_carriers": {"median_free_path_nm": 18, "median_speed_km_per_s": 2.0, "median_lifetime_ps": 8.7, "percent_of_heat_capacity_that_carries_half_the_heat": 1.5}, "frequency_below_which_heat_is_carried_cm-1": {"50%": 40, "90%": 115}, "percent_of_heat_by_frequency_cm-1": {"0 to 25": 27, "25 to 50": 35, "50 to 75": 20, "75 to 100": 6, "100 to 125": 3, "125 to 150": 2, "150 to 175": 1, "175 to 200": 0, "200 to 225": 1, "225 to 250": 2, "over 250": 3}, "percent_of_heat_by_branch": {"1": 27, "2": 19, "3": 25, "4": 7, "5": 6, "6": 3, "7 to 21": 14}, "modes_that_carry_the_most_heat": [{"branch": 3, "at": "q = (1/15, 0, 0)", "equivalent_wavevectors": 4, "frequency_cm-1": 20, "speed_km_per_s": 3.7, "lifetime_ps": 70, "percent_of_heat": 5.2}, {"branch": 3, "at": "q = (1/15, 0, 1/7)", "equivalent_wavevectors": 8, "frequency_cm-1": 30, "speed_km_per_s": 3.9, "lifetime_ps": 22, "percent_of_heat": 3.1}, {"branch": 1, "at": "q = (1/15, 0, 0)", "equivalent_wavevectors": 4, "frequency_cm-1": 12, "speed_km_per_s": 2.2, "lifetime_ps": 110, "percent_of_heat": 2.8}, {"branch": 3, "at": "q = (0, 0, 1/7)", "equivalent_wavevectors": 2, "frequency_cm-1": 16, "speed_km_per_s": 3.2, "lifetime_ps": 100, "percent_of_heat": 2.6}, {"branch": 3, "at": "q = (1/15, 1/15, 0)", "equivalent_wavevectors": 4, "frequency_cm-1": 30, "speed_km_per_s": 3.8, "lifetime_ps": 31, "percent_of_heat": 2.0}, {"branch": 1, "at": "q = (1/15, 1/15, 1/7)", "equivalent_wavevectors": 8, "frequency_cm-1": 15, "speed_km_per_s": 2.3, "lifetime_ps": 48, "percent_of_heat": 2.0}, {"branch": 1, "at": "q = (1/15, 0, 1/7)", "equivalent_wavevectors": 8, "frequency_cm-1": 10, "speed_km_per_s": 1.4, "lifetime_ps": 92, "percent_of_heat": 1.8}, {"branch": 2, "at": "q = (1/15, 0, 1/7)", "equivalent_wavevectors": 8, "frequency_cm-1": 17, "speed_km_per_s": 2.3, "lifetime_ps": 36, "percent_of_heat": 1.7}], "heat_capacity_weighted_anharmonic_linewidth_percent_of_frequency": 2.7, "cubic_forces_at_classical_thermal_displacements_percent_of_harmonic": 25, "four_phonon_percent_of_heat_carrying_phonons_scattering": 7, "tunnelling_percent_of_conductivity": 4}, "ground_state": {"method": "r²SCAN", "program": "dft", "energy_above_hull_meV_per_atom": 55, "magnetic_order": "none"}, "notes_on_the_results": {"notes": ["The conductivity would be 9% higher without four-phonon scattering, and 3% lower in the relaxation-time approximation.", "Our own correction for the longest sound waves, which phono3py's mesh samples poorly, gives 10% of the conductivity.", "The grains' walls are taken to scatter every phonon. The conductivity in grains includes 0.10 W/(m K) of tunnelling, which was calculated again with the walls' scattering added to the modes' widths. The values by axis within one grain include tunnelling.", "Tunnelling isn't calculated again for the mean values without four-phonon scattering and with one isotope of each element, but is held at 0.10 W/(m K).", "By the fitted force constants, the lowest optical mode at Γ is 70 cm⁻¹, moving the atoms mostly perpendicular to c, with 59% of its kinetic energy on Te, 24% on Cu and 15% on Sr; and the lowest mode of the waves that double the cell, at Z, is 41 cm⁻¹, moving the atoms mostly perpendicular to c, with 42% of its kinetic energy on Sr, 33% on Te and 16% on Cu. A mode can be low because its atoms are heavy, so these shares needn't show which atom is held most loosely.", "A separate calculation of its harmonic spectrum, by frozen waves, found no imaginary mode at its own wavevectors."]}, "run_times": {"this_property": ["Drawing of randomly displaced supercells: 1 s on 4 vCPUs (Intel Xeon).", "r²SCAN single point, 152 runs: from 8 s (21 atoms, 36 k-points) to 50 s (35 atoms, 4×4×4 k-mesh) on 16 vCPUs, summing to 50 min.", "phono3py and FourPhonon, phonon Boltzmann transport with three-phonon scattering and randomly sampled four-phonon processes, after a fit of force constants to given forces (7 atoms, 1,575 three-phonon q-points): 2.7 min on 16 vCPUs (Intel Xeon).", "Together these used 14 vCPU-hours."]}}